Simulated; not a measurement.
{"film": "amorphous SiBCN with 8% H", "guest": "Ag", "method": "Plane-wave PAW DFT in our DFT code, at Γ, in fixed periodic cells with one added atom of the guest. Many starts were proposed by a learned potential, and r²SCAN found every structure here, with a cutoff of 330 eV, coarse grids and a held total spin. Energies are single points at those structures, with a free spin and the program's search for lower electronic states, in r²SCAN, r²SCAN+rVV10 and PBEsol at 570 eV, and in HSE06 and DD-PBE0 at 510 eV. (The cutoffs are smooth, and the program's warnings quote their upper ends, 10% higher.) Another method may prefer another site, spin or path than r²SCAN's. DD-PBE0 is PBE0 with 1/ε∞ of exact exchange, here 0.27. A full shell with a wide gap was tested for a magnetic state only in r²SCAN. There is no spin–orbit coupling, and no thermal or zero-point term. A cell's highest filled and lowest empty Kohn–Sham levels are given where they lie at the guest, shifted for its images, which can put them outside the gap.", "cells": "The film is modelled by 5 periodic cells, with no surface, which were chosen from 12 for a low energy and a wide gap. Each was built from chosen groups, with no dangling bond, by Wooten, Winer and Weaire's bond switching on our own rough springs, at a chosen 2.3 g/cm³, so its chemistry is assumed, and a deposited film has more defects. The learned potential PET-MAD-S 1.6 then relaxed each, with or without a brief anneal, and kept whichever of 20 or more local disturbances lowered it, and r²SCAN+rVV10 relaxed it to zero stress. This record uses 3 of them. Once relaxed, the first has a threefold Si, a twofold B and two threefold C, and the second a twofold N.", "check_against_measurements": "We found no measured energy of solution or charge level to check these against. Ten ions' bonds in silica, two silicate glasses and As₂Se₃ were a mean of 3.7% from those in X-ray absorption, and mostly too long, which missed our mark of 3%. The measured ions have compensating charges nearby, which these lack, and six are in a glass of another composition.", "known_errors": "Cells scatter by a median 0.14 eV, and in 10 trials another seed's first search moved the stablest energy by a mean of 0.15 eV (each about 6% of a typical one), and at worst by 0.65 eV. In cells four times as large, 9 energies at charge +1 moved by a mean of 0.02 eV (about 1%), 16 at +2 by 0.10 eV (2%), and 10 at higher charges by 0.25 eV (5%), and at worst by 0.53 eV. About a tenth of charged sites have a potential that is centred away from the guest, and can be further off. VASP's r²SCAN, at the same structures, differed from 21 energies of solution by a mean of 0.04 eV (1.5%). A search twice as hard found a site over 0.1 eV lower for 16 of 81 charges, and ended that much higher for 3. Real films have rarer and deeper sites, and other defects, than a few small cells do, and their density may differ.", "film_alone": {"atoms_in_a_cell": {"Si": 28, "B": 24, "N": 54, "C": 8, "H": 10}, "density_g_per_cm3": 2.4, "r²SCAN_permittivity_at_Γ_as_a_median_of_three_cells": {"static": 6.78, "optical": 3.76}, "gap_at_Γ_eV": {"r²SCAN": 2.57, "r²SCAN+rVV10": 2.55, "PBEsol": 2.1, "HSE06": 3.32, "DD-PBE0": 4.23}, "flaws_summed_over_these_cells": {"Si with 3 bonds": 1, "Si with 5 bonds": 1, "B with 2 bonds": 1, "N with 4 bonds": 4, "C with 3 bonds": 2, "N with 2 bonds": 1, "B with 4 bonds": 2}}, "definitions": "An energy of solution is that of moving one atom from its own crystal (fcc Ag, relaxed in each semilocal method on a dense mesh), or from the vacuum, to the lowest site found in a cell. Any electrons go to or from the middle of that method's gap. A real contact sets another Fermi level, and each eV higher adds the charge × 1 eV, so a negative energy needn't mean that the metal dissolves. A charge is the whole cell's, and needn't be the guest's oxidation state. Its images are corrected by Kumagai and Oba's scheme. Charges from −1 to +2 were tried. A learned potential relaxed over 100 starts in a cell, in its voids and its bonds, and at each charge r²SCAN relaxed the lowest few and some others. The guest replaces no atom, so a slow reaction with the film could end lower. A charge has values only if r²SCAN leaves no loose electron, hole or spin in the film in at least half of the cells, though the film's own bonds may take up or give a pair of electrons. A level under 0 or over the gap lies in a band. Two of the film's atoms count as bonded up to 0.33 Å over their covalent radii's sum, unless both are Si, Ge, B or P and they share two or more N, O or C neighbours. A bond is listed as broken or made only if their distance also changes by over 0.5 Å, and a metal's contacts with metals, Si or Ge aren't listed.", "stablest_charge_at_mid-gap": {"r²SCAN": "−1", "r²SCAN+rVV10": "−1", "PBEsol": "−1", "HSE06": "+1", "DD-PBE0": "+1"}, "its_mean_energy_of_solution_eV": {"from_its_crystal": {"r²SCAN": 0.73, "r²SCAN+rVV10": 0.65, "PBEsol": 0.95}, "from_the_free_atom": {"r²SCAN": -2.14, "r²SCAN+rVV10": -2.52, "PBEsol": -2.13, "HSE06": -1.48, "DD-PBE0": -1.5}}, "references'_moments_μB": {"the_free_atom": 1.0}, "mean_charge_levels_over_the_valence_edge_eV": {"r²SCAN": {"+1/−1": 1.05}, "r²SCAN+rVV10": {"+1/−1": 1.05}, "PBEsol": {"+1/−1": 1.03}, "HSE06": {"+1/−1": 1.7}, "DD-PBE0": {"+1/−1": 2.17}}, "methods_agree_on": {"the_stablest_charge": false, "the_sign_from_its_crystal": true, "the_sign_from_the_free_atom": true}, "by_charge": {"−1": {"mean_from_its_crystal_eV": {"r²SCAN": 0.73, "r²SCAN+rVV10": 0.65, "PBEsol": 0.95}, "mean_from_the_free_atom_eV": {"r²SCAN": -2.14, "r²SCAN+rVV10": -2.52, "PBEsol": -2.13, "HSE06": -1.4, "DD-PBE0": -1.4}, "r²SCAN_lowest_sites": {"cell 1": {"from_its_crystal_eV": 0.85, "charge_correction_in_that_eV": 0.25, "film's_bonds_changed": {"broken": {"N–H": 1}, "made": {"Si–H": 1}}, "neighbours_Å": "N 2.12, C 2.22", "guest's_Bader_charge_e": 0.42, "cell's_moment_μB": 0, "atoms_within_3.6_Å_of_the_guest_xyz": "N -1.54 1.37 0.50; C 2.10 -0.36 0.63; H 1.28 2.25 0.68; B 2.64 -0.25 -0.69; Si 2.10 1.34 1.51; N -1.28 -0.13 2.67; B -1.92 2.41 -0.31; N -2.15 -0.86 -2.13; Si -2.08 1.24 2.11; Si 0.28 -0.27 3.26; Si 2.18 -1.95 1.61; N -1.59 2.35 -1.80; Si -1.90 0.85 -2.74; N 0.95 -1.81 2.80; N 1.29 1.14 3.04"}, "cell 2": {"from_its_crystal_eV": -0.46, "charge_correction_in_that_eV": 0.17, "film's_bonds_changed": {"broken": {"Si–N": 3, "B–N": 1}, "made": {"Si–N": 2, "B–N": 1}}, "neighbours_Å": "N 2.08, N 2.19, B 2.38, N 2.68, B 2.87", "guest's_Bader_charge_e": 0.52, "cell's_moment_μB": 0, "atoms_within_3.6_Å_of_the_guest_xyz": "N -0.64 -1.97 0.20; N 0.66 1.67 -1.24; B 1.17 2.08 0.01; H -1.07 1.75 -1.55; N 0.84 -0.07 2.55; B -2.10 0.78 1.78; B 0.22 -2.92 -0.36; Si 1.67 0.80 -2.34; N 1.21 -0.87 -2.64; N -1.08 1.72 2.25; H 0.25 -1.01 -2.92; N 1.70 -2.63 -0.42; N -2.04 1.54 -1.87; Si -1.78 -2.42 1.32; N 0.61 3.17 0.91; Si 3.04 1.41 0.47; B 2.25 0.03 2.63; N -3.09 1.31 0.85; C -2.33 -0.82 2.50; Si 1.08 -1.76 2.89"}, "cell 3": {"from_its_crystal_eV": 1.8, "charge_correction_in_that_eV": 0.22, "film's_bonds_changed": {"broken": {"N–H": 1}, "made": {"Si–N": 1, "B–H": 1}}, "neighbours_Å": "H 1.86, N 2.23, N 2.25, N 2.55", "guest's_Bader_charge_e": 0.55, "cell's_moment_μB": 0, "atoms_within_3.6_Å_of_the_guest_xyz": "H 0.57 0.51 1.70; N -0.09 0.91 -2.03; N 0.64 -2.15 0.11; N -1.83 0.71 1.64; B 1.40 1.40 1.93; B -0.44 -2.66 0.95; B 1.44 2.47 -0.50; N 2.11 1.91 0.66; Si -2.89 0.91 0.30; N -2.96 -0.74 -0.23; Si -0.92 2.32 -1.80; Si -0.41 -0.42 -3.05; N -0.97 -1.87 -2.30; Si 0.35 -2.71 -1.56; N -2.28 2.08 -0.78; B 2.05 -2.46 0.49; C 0.06 3.36 -0.64; Si -1.12 1.99 2.60; N 3.17 -1.56 0.58"}}}, "+1": {"mean_from_its_crystal_eV": {"r²SCAN": 1.19, "r²SCAN+rVV10": 1.09, "PBEsol": 1.0}, "mean_from_the_free_atom_eV": {"r²SCAN": -1.68, "r²SCAN+rVV10": -2.08, "PBEsol": -2.09, "HSE06": -1.48, "DD-PBE0": -1.5}, "r²SCAN_lowest_sites": {"cell 1": {"from_its_crystal_eV": 1.08, "charge_correction_in_that_eV": 0.14, "film's_bonds_changed": {"made": {"B–N": 1}}, "neighbours_Å": "C 2.20, N 2.31, H 2.33, Si 3.09", "guest's_Bader_charge_e": 0.44, "cell's_moment_μB": 0, "atoms_within_3.6_Å_of_the_guest_xyz": "C 1.84 -1.10 0.51; N -2.22 0.60 0.14; H -2.29 -0.31 -0.29; B 2.70 -0.75 -0.68; N 0.76 0.28 2.79; Si 2.32 -0.09 2.00; Si -0.40 -1.03 2.89; N -1.96 -0.87 2.25; B -2.65 1.68 -0.71; N 2.49 -0.74 -2.12; Si 1.46 -2.78 1.22; Si -2.82 0.50 1.81; N 2.46 2.01 -1.52; N 0.24 -2.57 2.42; N -2.36 1.57 -2.17"}, "cell 2": {"from_its_crystal_eV": 1.08, "charge_correction_in_that_eV": 0.28, "film's_bonds_changed": {"broken": {"Si–N": 1, "B–C": 2, "B–N": 1}, "made": {"B–N": 4}}, "neighbours_Å": "C 2.23, N 2.39", "guest's_Bader_charge_e": 0.49, "cell's_moment_μB": 0, "atoms_within_3.6_Å_of_the_guest_xyz": "C -0.72 -1.72 1.22; N 0.20 2.35 -0.39; B -2.13 -1.24 1.28; H 1.07 2.71 0.01; N 1.92 -0.89 2.08; B -2.39 1.20 -1.33; Si 0.36 -1.36 2.64; Si -1.17 2.77 0.65; N -2.76 -0.14 -1.74; N -1.17 2.11 2.26; C -2.71 1.91 0.09; B 2.51 -1.87 1.17; H 2.81 0.08 -1.87; N 3.32 0.16 -1.00; N -1.71 2.16 -2.22; N -2.64 -0.38 2.33"}, "cell 3": {"from_its_crystal_eV": 1.41, "charge_correction_in_that_eV": 0.2, "film's_bonds_changed": {"broken": {"Si–N": 1}, "made": {"Si–N": 1, "B–N": 1}}, "neighbours_Å": "N 2.30, N 2.37, B 2.48, N 2.55, N 2.63, Si 2.78", "guest's_Bader_charge_e": 0.57, "cell's_moment_μB": 0, "atoms_within_3.6_Å_of_the_guest_xyz": "N 0.34 -1.79 1.40; N -0.90 1.68 1.41; B 2.46 0.29 0.18; N 2.08 1.23 -0.81; N -0.69 2.35 -0.94; N 2.51 -1.10 -0.25; N -1.51 -0.39 -2.29; Si -0.85 1.25 -2.33; B -1.54 2.36 0.29; B -0.84 -2.63 1.28; Si 1.92 -2.46 0.59; Si 0.24 -1.06 3.05; N -2.22 -2.21 0.97; B -1.40 1.39 2.74; Si 0.53 2.80 1.97; H -3.50 0.04 0.03; Si -0.74 -1.78 -2.93; N -0.60 0.41 3.46; N -3.41 0.52 -0.86; B 2.67 2.38 0.21"}}}}, "charges_with_no_value": {"0": "In r²SCAN a hole lies in the film, or in a new bond between its anions, in most or all of the cells.", "+2": "In r²SCAN a hole lies in the film, or in a new bond between its anions, in most or all of the cells."}, "doubts": ["Some of these results are doubtful; see the notes after them."], "notes_on_the_results": {"doubts": ["No lower charge than the stablest was tried.", "At charge −1 in cell 1, the guest binds to or undoes a flaw of the cell's own (C with 3 bonds, Si with 3 bonds), which may hold some of the charge, and may be rarer in a real film.", "At charge +1 in cell 1, the guest binds to or undoes a flaw of the cell's own (B with 2 bonds, C with 3 bonds), which may hold some of the charge, and may be rarer in a real film.", "At charge +1 in cell 1, the film ends 0.06 eV lower in r²SCAN once the guest is taken out again, and that gain isn't counted.", "At charge +1 in cell 2, the guest binds to or undoes a flaw of the cell's own (N with 2 bonds), which may hold some of the charge, and may be rarer in a real film.", "At charge +1 in cell 2, the film ends 2.16 eV lower in r²SCAN once the guest is taken out again, and that gain isn't counted."]}, "run_times": ["the guest's starting places, by geometry alone, 3 runs: 9 to 11 s each on 4 vCPUs (AMD EPYC 9755).", "relaxations with a learned potential, and not DFT, 24 runs (125 atoms): 6 to 30 s each on one shared H100.", "relaxations at each charge, in r²SCAN at the searches' cutoff, in our DFT code, 3 runs (125 atoms): 55 to 125 s each on one H100.", "single points in r²SCAN, then r²SCAN+rVV10, then PBEsol, with the search for lower states, in our DFT code, 9 runs (124 to 125 atoms): 41 to 152 s each on 8 vCPUs (AMD EPYC, AMD EPYC 9755).", "single points in HSE06, then DD-PBE0, with the search for lower states, in our DFT code, 3 runs (124 atoms): 13 to 15 s each on one H200.", "relaxations of the film with the guest taken out, in r²SCAN at the searches' cutoff, in our DFT code, 4 runs (124 atoms): 41 to 292 s each on 4 vCPUs (AMD EPYC, AMD EPYC 9755).", "single points in r²SCAN, with the search for lower states, in our DFT code, 4 runs (124 atoms): 42 to 137 s each on 8 vCPUs (AMD EPYC 9755).", "single points in HSE06, then DD-PBE0, with the search for lower states, in our DFT code, 6 runs (125 atoms): 15 to 40 s each on one H100.", "relaxations at each charge, in r²SCAN at the searches' cutoff, in our DFT code (125 atoms): 111 s on 4 vCPUs (AMD EPYC 9755).", "the free atom in r²SCAN, in our DFT code (1 atoms): 19 s on 8 vCPUs (AMD EPYC).", "the free atom in r²SCAN+rVV10, in our DFT code (1 atoms): 20 s on 8 vCPUs (AMD EPYC).", "the free atom in PBEsol, in our DFT code (1 atoms): 10 s on 8 vCPUs (AMD EPYC).", "the free atom in HSE06, in our DFT code (1 atoms): 25 s on 8 vCPUs (AMD EPYC).", "the free atom in DD-PBE0, in our DFT code (1 atoms): 36 s on 8 vCPUs (AMD EPYC 9755).", "the guest's own crystal, relaxed in r²SCAN, in our DFT code (1 atoms): 9 s on 8 vCPUs (AMD EPYC).", "the guest's own crystal, relaxed in r²SCAN+rVV10, in our DFT code (1 atoms): 10 s on 8 vCPUs (AMD EPYC).", "the guest's own crystal, relaxed in PBEsol, in our DFT code (1 atoms): 7 s on 8 vCPUs (AMD EPYC)."]}